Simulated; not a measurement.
{"subject": "Diffusion of one Ta adatom at a close-packed step of Mo(110)", "series": ["Adatoms at a close-packed step of Mo(110), in which the adatom changes", "Ta adatoms at a close-packed step of metals' bcc (110) faces, in which the substrate's metal changes"], "substrate": "The cell has Mo₈₀ and one adatom, in 10.89 × 11.76 Å at 90°, and is 24.7 Å high. It was cut from the bcc crystal (a = 3.143 Å in r²SCAN+rVV10), with close-packed rows along x, and its lowest 40 atoms are held. The slab is the vicinal (5 4 1) face, whose straight steps have no kinks and lie only four or five rows apart. The clean slab was relaxed in each semilocal method, also from one random shake, which found nothing lower by over 0.02 eV. No other reconstruction was tried, whatever the real face does.", "method": {"r²SCAN+rVV10": "Plane-wave PAW in the DFT code, with a cutoff of 450 eV (the middle of a smooth one), 3 × 3 k-points centred on Γ, Gaussian smearing of 0.15 eV extrapolated to zero, and a dipole correction. Sites and saddles were run without spin, unless a test of each found a lower magnetic state. Each site and saddle is converged to 0.03 eV/Å on DFT's own forces, and each saddle's DFT curvature along its path is negative or nearly zero, unless a doubt says otherwise. Forces had an SCF tolerance of 1e-6 eV an atom, which is looser than the default. Each energy had the default, and the program's search for lower electronic states. In a magnetic slab that search keeps the order of the slab's moments.", "PBEsol": "Converged in the same way at its own lattice constant (-0.4%), with a cutoff of 420 eV. Its points began at r²SCAN+rVV10's, and it had no search of its own for other sites or paths.", "RPBE": "Converged in the same way at its own lattice constant (+1.0%), with a cutoff of 420 eV. Its points began at r²SCAN+rVV10's, and it had no search of its own for other sites or paths.", "search": "The learned potential PET-MAD-S v1.6.0 and then PET-OMAD-S v1.0.0, corrected to this case's 33 r²SCAN+rVV10 points, proposed the structures. From 24 unlike places it found 4 sites and traced 3 paths between sites, and 2 exchanges with one surface atom, of which DFT followed the lowest if it came within about 0.6 eV of the hops. Every energy here is DFT's, but which sites a saddle joins, and the stability of each point in other directions, rest on that corrected potential.", "left_out": "The energies have no zero-point or thermal part, and no spin–orbit coupling. The cell is neutral, and the surface has no defects but those named."}, "known_errors": ["Against 5 measured barriers along steps, r²SCAN+rVV10's median error is 35% (0.27 eV), and against 10 measured Ehrlich–Schwoebel barriers it is 0.15 eV (120% of their mean size), with 0.68 eV the worst. PBEsol's are 39% and 136%, and RPBE's 30% and 98%. Always guessing the median measured value would err by 18% and 0.05 eV (44%), so both miss our marks. It was noticed afterwards that one measured descent probably counts from a trap at the step's brink. Counted so, r²SCAN+rVV10's median error falls to 0.10 eV (85%), which still misses. Real steps have kinks, at which descent can be easier. On flat faces, mostly of metals, r²SCAN+rVV10's barriers have a median error of 26% against 87 measurements, which misses our mark of 20%.", "Against 26 measured adsorption energies of metal atoms, nearly all on metals, r²SCAN+rVV10's median error is 26% (0.53 eV; always guessing the measured median gives 15%), and it binds too strongly in 21. That misses our mark of 10%.", "A harder search from other starts, begun on another potential, was made for 7 random cases of this sort (1 slower one had not ended, and may do worse). It changed none of 27 barriers by over 0.03 eV, and 1 more had a value in only one of the searches. Rearranged structures are only met by chance, and it met one over 0.1 eV below the usual search's lowest in none of those cases.", "In 4 random cases at steps, one more layer with a finer k-mesh and more vacuum changed barriers by a mean of 0.02 eV (4% of their mean size) and at most 0.05 eV, and adsorption energies by a mean of 0.01 eV (1% or less of their mean size) and at most 0.01 eV. It changed one case's Ehrlich–Schwoebel barriers by more, from +0.09 to -0.06 eV by a hop, and from -0.07 to -0.16 by exchange. Wider terraces weren't tried. "], "meanings": "An adsorption energy is from the clean slab and the free atom, and is negative where the atom binds. The terrace's hop runs along the step, between the first and second rows behind the edge's own. A barrier for descending counts from the lowest site at the brink, or from the terrace's if the brink has none. An Ehrlich–Schwoebel barrier is the descent's saddle less that of the terrace's hop. In an exchange the adatom takes the place of an atom of the edge, and pushes it out to the step's foot. Exchange on the terrace and along the foot isn't covered, though on some (100) faces it is the terrace's easier move.", "doubts": ["Some of these results are doubtful; see the notes after them."], "energies_eV": {"barrier for hopping on the terrace": {"r²SCAN+rVV10": 0.552, "PBEsol": 0.562, "RPBE": 0.527}, "barrier for hopping along the step's foot": {"r²SCAN+rVV10": 0.635, "PBEsol": 0.629, "RPBE": 0.608}, "barrier for descending by a hop": {"r²SCAN+rVV10": 1.753, "PBEsol": 1.712, "RPBE": 1.595}, "Ehrlich–Schwoebel barrier, by a hop": {"r²SCAN+rVV10": 1.646, "PBEsol": 1.545, "RPBE": 1.463}, "barrier for descending by exchange": {"r²SCAN+rVV10": 0.684, "PBEsol": 0.638, "RPBE": 0.681}, "Ehrlich–Schwoebel barrier, by exchange": {"r²SCAN+rVV10": 0.577, "PBEsol": 0.471, "RPBE": 0.548}, "energy at the step's foot, from the terrace": {"r²SCAN+rVV10": -0.949, "PBEsol": -0.957, "RPBE": -0.791}, "adsorption energy at the step's foot": {"r²SCAN+rVV10": -7.953, "PBEsol": -8.618, "RPBE": -7.151}}, "agreement_between_methods": ["The barrier for hopping along the step's foot spans 0.027 eV among these 3 methods, or 4% of their mean size.", "The adsorption energy at the step's foot spans 1.467 eV among these 3 methods, or 19% of their mean size.", "Of descent by a hop and descent by exchange, descent by exchange is lower in r²SCAN+rVV10, PBEsol and RPBE.", "They agree on the sign of each energy that more than one of them gives."], "rates_per_second": {"about": "At 25, 100, 250 and 400 °C, for crossing one copy of that saddle from the site that its barrier counts from, by transition-state theory with no tunnelling or recrossing. Every method takes r²SCAN+rVV10's prefactors, which treat the adatom alone, on a held slab, as a quantum harmonic oscillator. The prefactors haven't been checked against measurements, and an error of 0.1 eV in a barrier changes a rate 49-fold at 25 °C and 5.6-fold at 400 °C.", "hopping on the terrace": {"prefactor": "1.4e12, 1.4e12, 1.4e12, 1.4e12 (from vibrations of 1.3, 2.9 and 5.1 THz at the site, and 2.7 and 5.2 THz across the saddle)", "r²SCAN+rVV10": "6.4e2, 4.8e4, 6.6e6, 1.0e8", "PBEsol": "4.3e2, 3.5e4, 5.3e6, 8.5e7", "RPBE": "1.7e3, 1.0e5, 1.1e7, 1.5e8", "fastest_over_slowest": "3.9, 3, 2.2, 1.8"}, "hopping along the step's foot": {"prefactor": "2.0e12, 2.0e12, 2.0e12, 2.0e12 (from vibrations of 2.0, 2.8 and 4.7 THz at the site, and 2.6 and 4.7 THz across the saddle)", "r²SCAN+rVV10": "3.7e1, 5.4e3, 1.5e6, 3.6e7", "PBEsol": "4.7e1, 6.5e3, 1.8e6, 3.9e7", "RPBE": "1.1e2, 1.2e4, 2.8e6, 5.7e7", "fastest_over_slowest": "2.9, 2.3, 1.8, 1.6"}, "descending by a hop": {"prefactor": "1.9e12, 1.9e12, 1.9e12, 1.9e12 (from vibrations of 1.6, 2.6 and 5.0 THz at the site, and 2.4 and 4.7 THz across the saddle)", "r²SCAN+rVV10": "4.4e-18, 4.0e-12, 2.5e-5, 1.4e-1", "PBEsol": "2.2e-17, 1.4e-11, 6.1e-5, 2.9e-1", "RPBE": "2.1e-15, 5.5e-10, 8.2e-4, 2.2e0", "fastest_over_slowest": "4.7e2, 1.4e2, 33, 15"}, "descending by exchange": {"prefactor": "1.4e12, 1.4e12, 1.4e12, 1.4e12 (assumed to be that for hopping on the terrace, so these rates may be tenfold off or more)", "r²SCAN+rVV10": "3.8e0, 7.9e2, 3.5e5, 1.0e7", "PBEsol": "2.2e1, 3.3e3, 9.8e5, 2.3e7", "RPBE": "4.2e0, 8.7e2, 3.8e5, 1.1e7", "fastest_over_slowest": "6, 4.2, 2.8, 2.2"}}, "sites_and_saddles_in_r²SCAN+rVV10": {"terrace site": {"nearest_neighbours_A": "1 Mo at 2.47, 1 Mo at 2.48, 1 Mo at 2.77, 1 Mo at 2.86", "distance_beyond_the_edge's_row_A": -3.81, "height_over_the_edge's_row_A": 1.98, "most_displaced_atom_of_the_slab": "Mo, by 0.12 Å", "adatom's_Bader_charge_e": 0.23, "adatom's_Hirshfeld_moment_muB": 0.0, "cell's_moment_muB": 1.02, "change_in_the_work_function_eV": -0.41, "atoms_around_the_adatom_A": "Ta 0.00 0.00 0.00; Mo 0.95 0.87 -2.10; Mo -0.88 -1.67 -1.61; Mo -1.77 0.85 -1.96; Mo 1.83 -1.60 -1.51; Mo 0.01 -0.83 -3.97"}, "saddle on the terrace": {"energy_over_the_terrace_site_eV": 0.552, "nearest_neighbours_A": "2 Mo at 2.42", "distance_beyond_the_edge's_row_A": -3.76, "height_over_the_edge's_row_A": 2.0, "most_displaced_atom_of_the_slab": "Mo, by 0.13 Å", "adatom's_Bader_charge_e": 0.25, "adatom's_Hirshfeld_moment_muB": 0.0, "cell's_moment_muB": 1.01, "change_in_the_work_function_eV": -0.37, "adatom's_rough_share_of_the_motion_along_the_path": 0.95, "atoms_around_the_adatom_A": "Ta 0.00 0.00 0.00; Mo 0.42 -1.72 -1.66; Mo -0.48 0.98 -2.16; Mo 2.19 0.85 -2.03; Mo -2.23 -1.53 -1.57; Mo 3.15 -1.60 -1.59; Mo -3.21 0.92 -2.06"}, "site at the brink": {"energy_over_the_terrace_site_eV": 0.445, "nearest_neighbours_A": "2 Mo at 2.47, 1 Mo at 2.65", "distance_beyond_the_edge's_row_A": -1.36, "height_over_the_edge's_row_A": 1.94, "most_displaced_atom_of_the_slab": "Mo, by 0.11 Å", "adatom's_Bader_charge_e": 0.23, "adatom's_Hirshfeld_moment_muB": 0.0, "cell's_moment_muB": 1.13, "change_in_the_work_function_eV": -0.37, "atoms_around_the_adatom_A": "Ta 0.00 0.00 0.00; Mo -0.66 -1.75 -1.61; Mo 1.13 0.77 -2.06; Mo -1.62 0.80 -1.94; Mo 2.02 -1.69 -1.58; Mo 0.17 -0.94 -3.91; Mo -3.40 -1.67 -1.64; Mo 0.16 3.29 -2.50"}, "saddle of the descent by a hop": {"energy_over_the_terrace_site_eV": 2.197, "nearest_neighbours_A": "1 Mo at 2.36, 1 Mo at 2.38", "distance_beyond_the_edge's_row_A": 0.71, "height_over_the_edge's_row_A": 1.71, "most_displaced_atom_of_the_slab": "Mo, by 0.12 Å", "adatom's_Bader_charge_e": 0.19, "adatom's_Hirshfeld_moment_muB": 0.01, "cell's_moment_muB": 1.18, "change_in_the_work_function_eV": -0.27, "adatom's_rough_share_of_the_motion_along_the_path": 0.95, "atoms_around_the_adatom_A": "Ta 0.00 0.00 0.00; Mo 1.42 0.42 -1.83; Mo -1.52 0.39 -1.79; Mo 0.35 2.86 -2.16; Mo 0.35 -1.44 -3.49; Mo -0.50 1.15 -4.04"}, "saddle of the descent by exchange": {"energy_over_the_terrace_site_eV": 1.129, "nearest_neighbours_A": "1 Mo at 2.38, 1 Mo at 2.53, 1 Mo at 2.62, 1 Mo at 2.73", "distance_beyond_the_edge's_row_A": -0.9, "height_over_the_edge's_row_A": 1.32, "most_displaced_atom_of_the_slab": "Mo, by 0.94 Å, with its neighbours 1 Ta at 2.38, 1 Mo at 2.38 Å", "adatom's_Bader_charge_e": 0.19, "adatom's_Hirshfeld_moment_muB": 0.0, "cell's_moment_muB": 1.02, "change_in_the_work_function_eV": -0.26, "adatom's_rough_share_of_the_motion_along_the_path": 0.32, "atoms_around_the_adatom_A": "Ta 0.00 0.00 0.00; Mo -0.65 -2.06 -1.00; Mo 1.32 1.49 -1.56; Mo -1.55 1.45 -1.52; Mo 2.20 -1.19 -1.08; Mo 0.25 -0.41 -3.20; Mo -3.29 -1.13 -1.13; Mo -2.43 -0.38 -3.31"}, "site at the step's foot": {"energy_over_the_terrace_site_eV": -0.949, "nearest_neighbours_A": "1 Mo at 2.48, 1 Mo at 2.67, 1 Mo at 2.73, 1 Mo at 2.90", "distance_beyond_the_edge's_row_A": 2.59, "height_over_the_edge's_row_A": -0.07, "most_displaced_atom_of_the_slab": "Mo, by 0.11 Å", "adatom's_Bader_charge_e": 0.27, "adatom's_Hirshfeld_moment_muB": 0.01, "cell's_moment_muB": 1.14, "change_in_the_work_function_eV": -0.16, "atoms_around_the_adatom_A": "Ta 0.00 0.00 0.00; Mo 0.74 0.80 -2.23; Mo -1.11 -1.72 -1.72; Mo -1.08 2.48 -0.38; Mo 1.60 -1.74 -1.69; Mo -2.03 0.75 -2.08; Mo 1.59 2.53 -0.39; Mo 3.44 0.77 -2.13"}, "saddle along the step's foot": {"energy_over_the_terrace_site_eV": -0.315, "nearest_neighbours_A": "1 Mo at 2.44, 1 Mo at 2.60, 1 Mo at 2.61", "distance_beyond_the_edge's_row_A": 2.5, "height_over_the_edge's_row_A": -0.07, "most_displaced_atom_of_the_slab": "Mo, by 0.19 Å", "adatom's_Bader_charge_e": 0.28, "adatom's_Hirshfeld_moment_muB": 0.0, "cell's_moment_muB": 1.06, "change_in_the_work_function_eV": -0.09, "adatom's_rough_share_of_the_motion_along_the_path": 0.95, "atoms_around_the_adatom_A": "Ta 0.00 0.00 0.00; Mo -0.41 0.74 -2.28; Mo 0.51 -1.89 -1.71; Mo 0.52 2.54 -0.31; Mo 2.29 0.68 -2.05; Mo -2.16 2.44 -0.38; Mo -2.18 -1.79 -1.67; Mo -3.11 0.66 -2.06; Mo 3.20 2.45 -0.36; Mo 3.23 -1.81 -1.70"}}, "clean_surface": {"work_function_eV": {"r²SCAN+rVV10": 4.47, "PBEsol": 4.47, "RPBE": 4.2}, "largest_Hirshfeld_moment_of_an_atom_muB": {"r²SCAN+rVV10": 0.27, "PBEsol": 0.0, "RPBE": 0.0}}, "free_atom": {"moment_muB": {"r²SCAN+rVV10": 3.0, "PBEsol": 3.0, "RPBE": 3.0}}, "notes_on_the_results": {"doubts": ["The clean slab is magnetic in r²SCAN+rVV10 (up to 0.27 μB on an atom), but not in PBEsol and RPBE. That magnetism may be an error of the functional, which its values then carry."]}, "run_times": ["r²SCAN+rVV10 relaxation of a bulk metal in the DFT code (1 atoms): 9 s on 8 vCPUs (AMD EPYC).", "r²SCAN+rVV10 relaxation of a clean slab (80 atoms): 1,062 s on 16 vCPUs (AMD EPYC).", "search for sites and paths on the learned potential PET-MAD-S v1.6.0 (81 atoms): 355 s on 8 vCPUs (AMD EPYC).", "r²SCAN+rVV10 single points that steer the search in the DFT code, 5 runs (81 atoms): 393 to 2,666 s each on 16 vCPUs (AMD EPYC 9755, Intel Xeon).", "search for sites and paths on the learned potential PET-OMAD-S v1.0.0, corrected to the DFT points so far, 2 runs (81 atoms): 233 to 290 s each on 8 vCPUs (AMD EPYC, Intel Xeon).", "r²SCAN+rVV10 points that settle a minimum, and its search for lower states, in the DFT code, 3 runs (81 atoms): 1,443 to 3,464 s each on 16 vCPUs (AMD EPYC, Intel Xeon, Intel Xeon 6975P-C).", "r²SCAN+rVV10 points that settle a saddle, and its search for lower states, in the DFT code, 4 runs (81 atoms): 1,305 to 2,310 s each on 16 vCPUs (AMD EPYC, Intel Xeon).", "r²SCAN+rVV10 single point of a clean slab, with the search for lower states, in the DFT code (80 atoms): 1,233 s on 16 vCPUs (AMD EPYC).", "r²SCAN+rVV10 states of a free atom in the DFT code (1 atoms): 49 s on 8 vCPUs (AMD EPYC).", "r²SCAN+rVV10 single points for the adatom's vibrations in the DFT code, 6 runs (81 atoms): 1,163 to 2,805 s each on 16 vCPUs (AMD EPYC, AMD EPYC 9755, Intel Xeon, Intel Xeon 6975P-C).", "PBEsol relaxation of a bulk metal in the DFT code (1 atoms): 7 s on 8 vCPUs (AMD EPYC).", "PBEsol relaxation of a clean slab, 2 runs (80 atoms): 63 to 334 s each on 16 vCPUs (AMD EPYC).", "PBEsol single point of a clean slab, with the search for lower states, in the DFT code (80 atoms): 290 s on 16 vCPUs (AMD EPYC).", "PBEsol states of a free atom in the DFT code (1 atoms): 16 s on 8 vCPUs (AMD EPYC).", "PBEsol points that settle a minimum, and its search for lower states, in the DFT code, 3 runs (81 atoms): 451 to 523 s each on 16 vCPUs (AMD EPYC, Intel Xeon, Intel Xeon 6975P-C).", "PBEsol points that settle a saddle, and its search for lower states, in the DFT code, 4 runs (81 atoms): 383 to 1,113 s each on 16 vCPUs (AMD EPYC, Intel Xeon, Intel Xeon Platinum 8375C).", "RPBE relaxation of a bulk metal in the DFT code (1 atoms): 7 s on 8 vCPUs (AMD EPYC).", "RPBE relaxation of a clean slab, 2 runs (80 atoms): 54 to 359 s each on 16 vCPUs (AMD EPYC).", "RPBE single point of a clean slab, with the search for lower states, in the DFT code (80 atoms): 329 s on 16 vCPUs (AMD EPYC).", "RPBE states of a free atom in the DFT code (1 atoms): 17 s on 8 vCPUs (AMD EPYC).", "RPBE points that settle a minimum, and its search for lower states, in the DFT code, 3 runs (81 atoms): 452 to 737 s each on 16 vCPUs (AMD EPYC, AMD EPYC 9755, Intel Xeon 6975P-C).", "RPBE points that settle a saddle, and its search for lower states, in the DFT code, 4 runs (81 atoms): 739 to 903 s each on 16 vCPUs (Intel Xeon, Intel Xeon Platinum 8488C)."]}